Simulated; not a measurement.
{"formula": "LiFeSi2O6", "space_group": "P2_1/c", "property": "magnetic ground state among collinear orders", "method": {"name": "r²SCAN+U (U = 2.5 eV on Fe)", "program": "dft", "known_error": "On oxides and halides with a U in our tests, it told rightly whether a magnet has a net moment or is an antiferromagnet in 158 of 184, missed measured ordered moments by 0.3 μB on average, and gave an order to 10 of 11 that really have none. Its competing phases and elements may have used any of our builds. Put on one zero, their energies agreed within 0.13 meV per atom in nine of ten, but about one magnetic run in fifty ended in another state."}, "notes": ["The moments are spins alone, and a site's is that within a sphere whose radius is about 0.4 of its atom's shortest bond.", "A label such as O2 counts that element's sites, in the structure's order.", "In our tests on oxides, the gap in r²SCAN with a U missed measured ones by 0.5 eV on average, and was about as often too wide as too narrow."], "caution": "Some of these results are doubtful; see the notes after them.", "values": {"magnetic_order": "antiferromagnetic", "kind_of_order_is_decided_in_this_method": true, "net_moment_μB_per_formula_unit": 0.0, "site_moments_μB": {"Fe": [3.98, -3.98], "O2": [0.11, -0.11], "O3": [0.12, -0.12], "O4": [0.12, -0.12], "O5": [0.11, -0.11]}, "list_of_orders": [{"order": "the ground state's order (spins opposed in none of the Fe–Fe pairs at 3.19 Å, 1/3 at 5.27 Å and all at 5.32 Å)", "energy_meV_per_magnetic_atom": -6.8}, {"order": "spins opposed in half of the Fe–Fe pairs at 3.19 Å, all at 5.27 Å and all at 5.32 Å", "energy_meV_per_magnetic_atom": -4.7}, {"order": "spins opposed in all of the Fe–Fe pairs at 3.19 Å, none at 5.27 Å and all at 5.32 Å", "energy_meV_per_magnetic_atom": -3.8}, {"order": "spins opposed in none of the Fe–Fe pairs at 3.19 Å, 1/3 at 5.27 Å and none at 5.32 Å", "energy_meV_per_magnetic_atom": -3.7}, {"order": "parallel spins", "energy_meV_per_magnetic_atom": 0}]}, "structure": {"cell": {"a": 9.27, "b": 8.715, "c": 5.267, "beta": 102.19}, "sites": [["Li", "4e", 0.249, 0.002, 0.0143], ["Fe", "4e", 0.2502, 0.6467, 0.016], ["Si", "4e", 0.0484, 0.1612, 0.2684], ["Si", "4e", 0.4508, 0.1617, 0.7029], ["O", "4e", 0.1087, 0.2336, 0.0245], ["O", "4e", 0.1167, 0.5081, 0.8016], ["O", "4e", 0.1321, 0.6666, 0.2975], ["O", "4e", 0.3682, 0.6647, 0.733], ["O", "4e", 0.3762, 0.5014, 0.2348], ["O", "4e", 0.3957, 0.2206, 0.4042]], "relaxed_in": "r²SCAN+U (U = 2.5 eV on Fe)", "starting_structure": "a measured one from the Crystallography Open Database"}, "measured": ["The measured magnetic order is antiferromagnetic, in a commensurate pattern, by muon-spin relaxation and heat capacity, on small single crystals, at low temperature (Baker et al., arXiv:1002.1635, 2010).", "A real order can be non-collinear, or repeat over a longer distance than any of the few arrangements that are calculated."], "ground_state": {"method": "r²SCAN+U", "program": "dft", "energy_above_hull_meV_per_atom": 0}, "notes_on_the_results": {"notes": ["By their coarse meshes of k-points, the list's energies can be several meV off.", "Spins are parallel out to 3.19 Å, and opposed in 1/3 of the Fe–Fe pairs at 5.27 Å and in all at 5.32 Å. The spins form alternating (100) layers, 4.5 Å apart.", "This is the lowest state found from 14 collinear starts. The list's distances and energies, per Fe, are from rougher runs with fewer k-points, on the structure relaxed from parallel spins. With the full k-points, and relaxed only where that promised a gain, this state lies 6.8 meV per Fe below parallel spins. Relaxing this order promised next to no gain, so its structure is the one to which the parallel start relaxed. The list leaves out further states, from −3.5 up."]}}